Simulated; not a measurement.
{"formula": "VCoRu2", "space_group": "P4/mmm", "property": "magnetic moments under pressure", "method": {"name": "r²SCAN, from cells of slightly less and more volume with the shape and atoms relaxed, at 0 K", "program": "dft", "known_error": "In our tests of r²SCAN on three strongly magnetic metals, the net moment's fall with pressure was within 12% of the measured one in two of them, but three times too small in YFe₂, and in 29 crystals whose d ln m/d ln V was 1 or more, another meta-GGA found no magnetic order in half, and typically differed by a factor of two in the rest."}, "notes": ["The remaining notes are on the crystal's structure and ground state.", "r²SCAN puts the magnetic metals Cr, Fe and Co too low in energy beside many of their compounds, so one that has been made can seem unstable, most of all where that element is among its competing phases.", "r²SCAN can give a metal moments that are too large, or that the real one lacks, and can choose the wrong order."], "caution": "The crystal's structure or ground state is in some doubt; see the notes after the results.", "values": {"log_moment_slope_with_log_volume": 3.4, "hydrostatic_bulk_modulus_GPa": 261}, "structure": {"cell": {"a": 3.746, "c": 3.604}, "sites": [["V", "1a", 0, 0, 0], ["Co", "1c", 0.5, 0.5, 0], ["Ru", "2e", 0, 0.5, 0.5]], "relaxed_in": "r²SCAN", "starting_structure": "a calculated one from the Alexandria database"}, "ground_state": {"method": "r²SCAN", "program": "dft", "energy_above_hull_meV_per_atom": 117, "magnetic_order": "antiferromagnetic"}, "notes_on_the_results": {"notes": ["With 2% less and more volume (steps of 0.02 in ln V), and the shape and atoms relaxed, in the same magnetic order, the pressure changes by +5.46 and −4.97 GPa, which is a bulk modulus of 261 GPa. Each 1% of volume changes a by 0.36% and c by 0.28%.", "The integral of the spin density's size, which is 0.43 μB per atom, changes by −6.96% when squeezed and by +6.65% when stretched, so d ln m/d ln V is 3.40.", "The remaining notes are on the crystal's structure and ground state.", "Another structure of this formula, one built by analogy in space group Fm-3m, lies 20 meV per atom below the crystal.", "In its magnetic order, a distortion strains the crystal by up to 0.6%, which is averaged out in the structure that is given."]}, "run_times": {"this_property": ["r²SCAN relaxation in a fixed cell, 6 runs (8 atoms, 900 k-points, spin-polarised, 1 step): 32 to 46 s each on 16 vCPUs (Intel Xeon), summing to 3.6 min."]}}